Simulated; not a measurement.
{"formula": "BaMnMo2O8", "space_group": "R-3", "property": "refractive index and optical absorption", "method": {"name": "r²SCAN+U by independent particles, moved to HSE06's gap, without excitons, local fields, phonons or spin–orbit coupling", "program": "dft", "known_error": "We have no test on magnets, and in our tests on 54 other crystals with direct gaps over 1.2 eV, it missed the refractive index measured below the gap by 3% on average."}, "notes": ["In a magnet one shift for all transitions is crude, and those within an ion's own shell, which colour many such crystals, are missing.", "The onsets share the error of HSE06's gap. In our tests on 44 magnetic insulators of 3d metals, HSE06 missed the measured gap, mostly an edge of absorption, by 0.7 eV on average, and was usually too wide.", "The remaining notes are on the crystal's structure and ground state.", "In our tests on oxides of divalent Mn or Ni, the gap in r²SCAN with a U was mostly too narrow, by up to 1.8 eV.", "r²SCAN+U can choose the wrong magnetic order, or give one to a crystal that really has none."], "caution": "Some of these results are doubtful; see the notes after them.", "values": {"refractive_index_at_long_wavelengths": 2.04, "electronic_permittivity": 4.14, "refractive_index_at_589_nm": 2.09, "refractive_index_at_589_nm_by_polarisation": {"across c": 2.12, "along c": 2.05}, "birefringence_at_long_wavelengths": 0.058, "birefringence_at_589_nm": 0.068, "abbe_number": 24, "onset_of_direct_absorption_at_1_per_μm_eV": 3.95, "onset_above_band_gap_eV": 0.07, "onset_of_direct_absorption_at_10_per_μm_eV": 4.01, "direct_absorption_at_589_nm_per_μm": 0, "efficiency_of_an_ideal_solar_cell_0.5_μm_thick_by_direct_absorption_percent": 0.1}, "structure": {"cell": {"a": 5.277, "c": 22.092}, "sites": [["Ba", "3a", 0, 0, 0], ["Mn", "3b", 0, 0, 0.5], ["Mo", "6c", 0, 0, 0.243], ["O", "6c", 0, 0, 0.3227], ["O", "18f", 0.0015, 0.3263, 0.2228]], "relaxed_in": "r²SCAN+U (U = 1.7 eV on Mn and 2.7 eV on Mo)", "starting_structure": "a calculated one from the Alexandria database"}, "ground_state": {"method": "r²SCAN+U", "program": "dft", "energy_above_hull_meV_per_atom": 81, "magnetic_order": "antiferromagnetic"}, "notes_on_the_results": {"notes": ["Every transition is moved up by 0.91 eV, which makes the least direct gap 3.90 eV, as in HSE06. The band gap in HSE06 is 3.88 eV, and without phonons nothing is absorbed between the two.", "The transition across r²SCAN+U's least direct gap is forbidden or nearly so: its Kane energy 2|p|²/m is under 0.01 eV. The first transition at that point whose mean Kane energy is 1 eV or more lies 2.06 eV higher.", "The polarisations' onsets lie close together: their spread, from where one reaches 1 per μm to where all do, is 0.04 eV.", "Up to 11 eV, the mean ε₂, smoothed by 0.1 eV, has peaks of 2.6 at 4.2 eV, 7.8 at 6.2 eV and 5.6 at 9.6 eV.", "The order of its spins splits polarisations that the given structure makes alike, so the spread of the onsets is unsure, and the birefringence may owe something to that order."]}, "run_times": {"this_property": ["HSE06 single point with band energies (24 atoms, 24 k-points, bands at 5 k-points, spin-polarised): 83 s on 16 vCPUs (AMD EPYC).", "r²SCAN+U single point with independent-particle optics (24 atoms, 128 k-points, 216 bands, k·p interpolation between the k-points, spin-polarised): 2.4 min on 16 vCPUs (AMD EPYC).", "r²SCAN+U single point with independent-particle optics (24 atoms, 128 k-points, 1 k-point for the optics, 79 empty bands, spin-polarised): 74 s on 16 vCPUs (AMD EPYC).", "Together these used 80 vCPU-minutes."]}}